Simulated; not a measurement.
{"material": "amorphous Hf₅₃Al₃₉Ti₈ oxide", "family": "amorphous high-κ oxides", "design": {"base": "Hf", "second": "Al", "second_percent": 39, "third": "Ti", "third_percent": 8, "fourth": null, "fourth_percent": 0, "nitrogen": 0}, "nominal_atomic_percent": {"Al": 13.9, "Hf": 18.89, "O": 64.35, "Ti": 2.85}, "method": "One cell of this glass, which learned potentials quenched from the melt and DFT then relaxed. One cell's values scatter about the glass's. Springs kept the hot anions from pairing. So fast a quench leaves more disorder than a real glass has, and the composition may really crystallise or unmix. VASP then calculated the cells in r²SCAN+rVV10 at one k-point, without spin. A cell counts as relaxed if no force is over 0.15 eV/Å. A learned potential proposes how the ions follow a strain or a field, and directions in which it slides are pinned. That can leave one cell's modulus a fifth too high. The moduli are Voigt's averages, an upper bound. Neighbours are counted within 1.32 times the cation's usual distance to its three nearest anions, and their means are over the cations. The mean bond length averages each kind of bond's median. The formation energy is from the elements' crystals and molecules, whose runs had their own cutoff and k-meshes, with no correction. The electrons' responses are plain r²SCAN's. The spectrum is of independent electrons on a finer mesh, with the empty bands raised by HSE06's shift. Tauc's line is fitted where α is 30,000 to 200,000 per cm, and no gap is given where it ends well below the cells' lowest transitions. The index is at 633 nm, from ε∞ in a finite field, with that spectrum's dispersion.", "check_against_measurements": {"summary": "Against measurements on dense films and bulk glasses of oxides and oxynitrides, this method's mean error, and its root-mean-square error in a change, were: density 1% low and 5% (45 cases); Young's modulus 18% low and 21% (29 cases); index 1% high and 3% (34 cases); dielectric constant κ 3% low and 37% (76 cases); Tauc gap 13% low and 23% (31 cases, and 1 with no value). Over amorphous materials of all sorts, they were 1% high and 2% for 50 bond lengths, and 1% high and 13% for 53 coordination numbers. No formation energy or thermal conductivity was compared.", "properties": {"density": {"bar": "met", "least_change_taken_as_resolved": "12%"}, "Young's modulus": {"bar": "missed, with an error in a change of 21% (23% among films), against a bar of 11% and 64% for predicting no change", "least_change_taken_as_resolved": "26%"}, "refractive index": {"bar": "missed, with an error in a change of 4.1% among films, against a bar of 3.5% and 19% for predicting no change", "least_change_taken_as_resolved": "7%"}, "dielectric constant κ": {"bar": "missed, with an error in a change of 37% (45% among films), against a bar of 15% and 90% for predicting no change", "least_change_taken_as_resolved": "57%"}, "Tauc gap": {"bar": "missed, with an error in a change of 23%, against a bar of 9% and 39% for predicting no change", "least_change_taken_as_resolved": "26%"}, "mean bond length": {"bar": "missed, with an error in a change of 2.7% among films, against a bar of 2% and 22% for predicting no change", "least_change_taken_as_resolved": "4%"}, "mean coordination number": {"bar": "missed, with an error in a change of 13% (15% among films), against a bar of 10% and 69% for predicting no change", "least_change_taken_as_resolved": "17%"}}}, "atoms_in_the_cell": {"Al": 14, "Hf": 19, "O": 63, "Ti": 2}, "density_g_per_cm3": 7.189, "youngs_modulus_gpa": 168.389, "mean_coordination": 5.743, "mean_bond_length_angstrom": 2.004, "formation_energy_ev_per_atom": -3.51, "bulk_modulus_gpa": 153.649, "shear_modulus_gpa": 63.913, "failures": [], "structure_from_the_learned_potential": {"cubic_cell_side_angstrom": 10.42, "positions_angstrom": {"Al": [[4.524, 4.712, 9.26], [1.219, 0.297, 4.952], [3.158, 3.83, 4.599], [4.123, 0.549, 4.622], [1.829, 7.937, 7.953], [0.028, 5.119, 1.441], [2.232, 2.821, 10.1], [1.548, 7.24, 0.534], [3.808, 8.339, 5.498], [3.057, 6.478, 2.837], [1.093, 0.138, 8.225], [4.072, 3.829, 1.848], [9.898, 9.774, 0.734], [5.876, 7.534, 7.805]], "Hf": [[9.585, 2.233, 6.354], [1.056, 2.312, 2.457], [8.932, 8.284, 4.477], [6.687, 0.313, 6.158], [5.624, 0.746, 1.4], [1.138, 5.834, 5.639], [7.726, 7.776, 1.463], [4.731, 7.748, 0.171], [6.257, 2.506, 8.571], [5.687, 6.204, 4.385], [2.843, 2.651, 7.185], [8.582, 5.874, 7.133], [8.694, 9.016, 8.135], [8.86, 4.794, 3.963], [2.616, 9.961, 1.787], [6.914, 4.48, 1.252], [9.385, 2.154, 10.067], [4.16, 0.044, 8.828], [8.818, 0.745, 3.373]], "O": [[7.387, 0.975, 2.094], [1.661, 0.548, 3.197], [4.476, 3.609, 7.879], [7.247, 7.335, 3.557], [4.28, 0.287, 2.838], [0.665, 3.466, 0.445], [7.33, 5.314, 5.633], [0.307, 8.884, 7.979], [8.477, 3.45, 0.879], [7.731, 1.453, 9.34], [0.076, 1.779, 4.45], [4.873, 4.299, 4.94], [4.484, 5.443, 2.427], [10.157, 2.722, 8.258], [0.995, 8.914, 0.977], [2.733, 9.775, 5.057], [10.345, 0.348, 9.615], [10.3, 9.64, 4.597], [4.102, 7.455, 3.977], [3.202, 7.828, 1.585], [8.255, 2.664, 4.362], [5.544, 2.908, 1.772], [6.837, 9.182, 7.34], [5.21, 7.16, 6.197], [8.747, 0.434, 6.937], [0.23, 6.039, 10.284], [10.032, 6.492, 4.401], [8.863, 4.701, 8.705], [5.111, 8.739, 8.883], [5.059, 9.705, 5.489], [3.276, 2.037, 5.266], [1.97, 3.955, 8.636], [1.023, 1.082, 6.661], [2.009, 4.021, 6.02], [0.362, 6.101, 7.583], [8.795, 5.85, 1.915], [3.516, 4.01, 0.181], [8.929, 7.802, 6.417], [7.237, 2.599, 6.678], [9.95, 1.075, 1.565], [9.031, 9.138, 2.366], [2.821, 3.254, 2.937], [2.285, 1.51, 0.973], [8.713, 8.729, 10.242], [2.367, 7.355, 6.344], [3.954, 9.866, 0.33], [6.149, 9.005, 1.157], [9.763, 4.363, 5.851], [10.395, 4.028, 2.905], [2.461, 1.46, 8.842], [2.476, 5.507, 4.223], [6.333, 6.466, 0.79], [2.612, 9.577, 7.947], [7.695, 9.997, 4.56], [7.512, 7.05, 8.336], [6.141, 4.116, 9.779], [4.859, 6.371, 8.972], [1.513, 6.09, 1.904], [2.484, 7.369, 9.493], [5.115, 1.137, 7.425], [6.905, 4.57, 3.358], [5.17, 1.466, 9.959], [5.736, 1.65, 4.684]], "Ti": [[6.483, 3.227, 4.974], [0.269, 4.787, 8.906]]}}, "structure_relaxed_by_dft": {"cubic_cell_side_angstrom": 10.402, "positions_angstrom": {"Al": [[4.501, 4.702, 9.23], [1.221, 0.312, 4.934], [3.156, 3.808, 4.596], [4.108, 0.532, 4.606], [1.808, 7.875, 7.941], [0.029, 5.11, 1.438], [2.217, 2.807, 10.078], [1.539, 7.234, 0.545], [3.799, 8.312, 5.502], [3.061, 6.457, 2.831], [1.1, 0.114, 8.207], [4.064, 3.809, 1.835], [9.864, 9.756, 0.753], [5.88, 7.527, 7.805]], "Hf": [[9.58, 2.269, 6.338], [1.049, 2.322, 2.454], [8.908, 8.283, 4.472], [6.673, 0.315, 6.144], [5.625, 0.728, 1.402], [1.15, 5.8, 5.626], [7.698, 7.772, 1.452], [4.697, 7.725, 0.171], [6.236, 2.498, 8.556], [5.689, 6.191, 4.387], [2.839, 2.609, 7.168], [8.585, 5.923, 7.115], [8.686, 9.094, 8.139], [8.838, 4.815, 3.95], [2.6, 9.947, 1.781], [6.887, 4.478, 1.244], [9.358, 2.137, 10.048], [4.15, 0.032, 8.812], [8.82, 0.751, 3.391]], "O": [[7.391, 0.955, 2.091], [1.66, 0.559, 3.188], [4.466, 3.593, 7.862], [7.253, 7.308, 3.554], [4.272, 0.278, 2.83], [0.657, 3.469, 0.448], [7.341, 5.312, 5.621], [0.303, 8.849, 7.963], [8.448, 3.435, 0.862], [7.722, 1.41, 9.29], [0.103, 1.815, 4.44], [4.867, 4.285, 4.939], [4.482, 5.424, 2.402], [10.149, 2.718, 8.257], [0.979, 8.897, 0.976], [2.712, 9.734, 5.027], [10.305, 0.322, 9.577], [10.247, 9.687, 4.564], [4.103, 7.425, 3.979], [3.185, 7.821, 1.604], [8.256, 2.66, 4.377], [5.538, 2.892, 1.773], [6.83, 9.181, 7.345], [5.225, 7.146, 6.192], [8.738, 0.461, 6.901], [0.231, 6.04, 10.269], [10.015, 6.498, 4.418], [8.866, 4.702, 8.655], [5.118, 8.724, 8.882], [5.038, 9.686, 5.496], [3.256, 2.011, 5.24], [1.961, 3.929, 8.608], [1.031, 1.081, 6.651], [2.013, 3.994, 6.014], [0.398, 6.127, 7.58], [8.775, 5.832, 1.908], [3.511, 3.982, 0.17], [8.901, 7.849, 6.414], [7.222, 2.596, 6.67], [9.929, 1.071, 1.554], [9.013, 9.115, 2.367], [2.823, 3.243, 2.93], [2.265, 1.506, 0.961], [8.671, 8.742, 10.236], [2.384, 7.319, 6.333], [3.933, 9.843, 0.323], [6.122, 8.991, 1.159], [9.771, 4.378, 5.848], [10.372, 4.028, 2.905], [2.453, 1.436, 8.835], [2.477, 5.479, 4.207], [6.315, 6.456, 0.788], [2.606, 9.526, 7.925], [7.661, 9.982, 4.546], [7.509, 7.038, 8.343], [6.122, 4.109, 9.757], [4.856, 6.359, 8.952], [1.512, 6.076, 1.907], [2.495, 7.35, 9.495], [5.084, 1.147, 7.403], [6.883, 4.549, 3.357], [5.182, 1.443, 9.942], [5.719, 1.646, 4.676]], "Ti": [[6.471, 3.219, 4.964], [0.278, 4.785, 8.891]]}}, "run_times": ["melt and quench on the learned potential PET-MAD-S 1.6 (with VASP's single points, to correct its pressure), 6 runs (98 to 101 atoms): 8,665 to 11,299 s each on 4 vCPUs (AMD EPYC).", "r²SCAN+rVV10 relaxation in VASP, 6 runs (98 to 101 atoms): 280 to 5,453 s each on 16 vCPUs (AMD EPYC, Intel Xeon).", "r²SCAN response to a field in VASP, 4 runs (101 atoms): 979 to 1,576 s each on 16 vCPUs (AMD EPYC, Intel Xeon).", "r²SCAN+rVV10 force constants in VASP, 4 runs (101 atoms): 690 to 1,912 s each on 16 vCPUs (AMD EPYC, Intel Xeon).", "r²SCAN+rVV10 elastic constants in VASP, 6 runs (98 to 101 atoms): 1,091 to 1,540 s each on 16 vCPUs (AMD EPYC, Intel Xeon).", "HSE06 levels in VASP, 4 runs (101 atoms): 137 to 178 s each on 16 vCPUs (AMD EPYC, Intel Xeon).", "r²SCAN optical spectrum in VASP, 4 runs (101 atoms): 493 to 918 s each on 16 vCPUs (AMD EPYC)."]}